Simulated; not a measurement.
{"material": "amorphous Si₀.₆Zr₀.₄O₂ on GaAs", "family": "amorphous insulators on silicon, germanium and other cubic channels", "design": {"channel": "GaAs", "host": "Si", "guest": "Zr", "share": 0.4, "nitrogen": 0}, "what": "band alignment of amorphous Si₀.₆Zr₀.₄O₂ and GaAs(001), as the mean of 10 stacks", "method": "A stack is periodic, with two abrupt interfaces on GaAs(001), and has no native oxide, interlayer, hydrogen or fixed charge. Both of the channel's faces end in Ga. The insulator has just enough extra anions to take the electrons of the faces' cut bonds. The insulator was melted and quenched between the faces by the learned potential PET-MAD, with every mass set to 25 u, under restraints that keep the channel whole, its back bonds free of anions, the anions apart and the film unpolarised. Then r²SCAN relaxed it for up to about eight steps at one k-point, with the channel's inner planes held, and lined up the two sides by the potentials at their atoms. The insulator's edges are medians over 6 cells of the glass alone, which PET-MAD quenched and r²SCAN relaxed. They are from PBE0 with 1/ε∞ of exact exchange, in one snapshot of PET-MAD's zero-point and 300 K vibrations. The channel's edges are HSE06's at r²SCAN's lattice, with the valence edge raised as spin–orbit coupling raises r²SCAN's. The code is our DFT code, but for the channel's lattice and spin–orbit shift and the glass's ε∞, which are VASP's. The optical permittivity is from r²SCAN in VASP.", "check_against_measurements": {"summary": "This method failed its check, against internal photoemission from one group on 12 channels and photoemission from seven groups on silicon. Between channels, a change in the insulator's conduction edge over the channel's valence edge was 0.68 eV off (root mean square), where 0.5 was allowed and predicting no change gives 0.70. A change of insulator was 0.69 eV off for electrons, against 0.64, and 0.87 for holes, against 0.92. Without silica, both were about twice as far off as predicting no change. Against internal photoemission, the conduction edges of insulators other than silica lay 0.5 eV too low on silicon, on average, and 0.5 eV too high on germanium. Barriers for holes were 0.7 eV too high on average, and Al₂O₃'s and HfO₂'s on silicon 0.9 to 2.3 eV too high. Nine of the alloy channels weren't compared, SiGe among them. The channel's gap, which the barrier for electrons subtracts, is unchecked, as are the density, the permittivity and the bonds.", "properties": {}}, "caveats": ["The potential feels no long-range field, and it sets where the ions near the interface end up, and so the interface's dipole. Melting eight pairs again in r²SCAN moved their mean barriers by up to 0.7 eV, and the standard errors leave that out.", "A stack has a gap if r²SCAN gives it over 0.3 eV at its one k-point. The others are averaged in, and the mean is unsound if they are the majority.", "By our own rule, a cell is partly crystallised if its cations' strongest Bragg peak is over half a perfect crystal's. Glassy ones have 0.15 to 0.4 of it, and some lie between.", "The hybrid's gaps of these glasses can miss those of real films by about 2 eV either way. Silica's is 9.9 eV against a measured 8.9 (Afanas'ev and Stesmans, 2000)."], "percent_of_stacks_with_a_gap": 100.0, "channel_gap_ev": 1.231, "values": {"electron_barrier_ev": 2.834, "hole_barrier_ev": 3.685, "insulator_gap_ev": 7.751, "density_g_cm3": 3.211, "optical_permittivity": 2.837}, "standard_errors_of_sampling": {"electron_barrier_ev": 0.117, "hole_barrier_ev": 0.165, "insulator_gap_ev": 0.125, "density_g_cm3": 0.059, "optical_permittivity": 0.039}, "standard_deviation_between_stacks_ev": 0.353, "with_the_glass_edges_from": {"r2scan": {"electron_barrier_ev": 1.95, "hole_barrier_ev": 2.011}, "hse06": {"electron_barrier_ev": 2.249, "hole_barrier_ev": 2.801}, "dielectric_dependent_pbe0_at_rest": {"electron_barrier_ev": 2.973, "hole_barrier_ev": 3.847}}, "partly_crystallised_but_counted_with_the_rest": {"stacks": "0 of 10", "cells_of_the_glass": "0 of 6"}, "definitions": "The barrier for holes is the channel's valence edge less the insulator's, and that for electrons is the insulator's conduction edge less the channel's. By our own rule, the glass's valence edge passes over one filled level for every 20 anions, which in oxides usually puts it 0.2 to 0.7 eV under the highest, and with nitrogen can put it further. Its conduction edge passes over up to as many empty levels that are spread over fewer than ten atoms.", "run_times": ["r²SCAN and HSE06 on the channel's crystal in our DFT code (8 atoms): 46 s on 16 vCPUs (Intel Xeon).", "melt, quench and vibrations of the glass with PET-MAD, 6 runs (105 atoms): 914 to 1,838 s each on 4 vCPUs (AMD EPYC, Intel Xeon).", "r²SCAN relaxation of the glass in our DFT code, 6 runs (105 atoms): 167 to 313 s each on 16 vCPUs (AMD EPYC).", "levels of the glass in our DFT code, once with HSE06 and twice with dielectric-dependent PBE0, 6 runs (105 atoms): 193 to 270 s each on 16 vCPUs (AMD EPYC).", "melt and quench of the insulator on the channel with PET-MAD, 10 runs (235 atoms): 821 to 1,258 s each on 16 vCPUs (AMD EPYC).", "r²SCAN relaxation of the stack in our DFT code, 10 runs (235 atoms): 200 to 615 s each on 16 vCPUs (AMD EPYC, Intel Xeon)."]}